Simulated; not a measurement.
{"formula": "Li4Nb3V3Sb2O16", "space_group": "Cm", "property": "electric field gradients and quadrupole couplings", "method": {"name": "r²SCAN+U (U = 1 eV on V)", "program": "dft", "known_error": "In our tests on 74 crystals, none a known magnet or with a U, 83 quadrupole couplings lay typically 10% from the measured ones, but small ones can be far off, and in four salts with nearly degenerate d orbitals Fe's Mössbauer splittings were mostly 1.6 to 3 times too large."}, "notes": ["The gradients are for atoms at rest. Vzz is the tensor's principal value of largest size. A coupling is the size of eQVzz/h, for the isotope's tabulated quadrupole moment Q (Stone, IAEA, INDC(NDS)-0833, 2021). A site's number counts its element's sites in the structure's order.", "Spin–orbit coupling is left out, which can move the gradients at and beside Sb. In our tests it moved some heavy elements' by next to nothing, and Bi's in Bi₂Se₃ by over half.", "The gradients are those of the magnetic state, whose order, uneven filling of the orbitals or slight distortion can give a site a gradient or an asymmetry that the structure's symmetry forbids. Where it makes a site's atoms differ, the largest is given. An NQR line leaves out the hyperfine field of that order, which would split it.", "The remaining notes are on the crystal's structure and ground state.", "In our tests on oxides, the gap in r²SCAN with a U missed measured ones by 0.5 eV on average, and was about as often too wide as too narrow.", "r²SCAN+U can choose the wrong magnetic order, or give one to a crystal that really has none."], "caution": "Some of these results are doubtful; see the notes after them.", "structure": {"cell": {"a": 10.395, "b": 6.008, "c": 10.673, "beta": 90.88}, "sites": [["Li", "2a", 0, 0, 0], ["Li", "2a", 0.0014, 0, 0.498], ["Li", "2a", 0.3343, 0, 0.0902], ["Li", "2a", 0.6634, 0, 0.606], ["Nb", "2a", 0.1767, 0, 0.7658], ["Nb", "4b", 0.0974, 0.2666, 0.2692], ["V", "2a", 0.8311, 0, 0.2794], ["V", "4b", 0.4189, 0.2407, 0.7766], ["Sb", "2a", 0.3451, 0, 0.4759], ["Sb", "2a", 0.6733, 0, 0.9706], ["O", "2a", 0.0036, 0, 0.1814], ["O", "2a", 0.0069, 0, 0.6787], ["O", "2a", 0.1618, 0, 0.3866], ["O", "2a", 0.3257, 0, 0.8852], ["O", "2a", 0.4918, 0, 0.6827], ["O", "2a", 0.5059, 0, 0.1655], ["O", "2a", 0.6658, 0, 0.3957], ["O", "2a", 0.8454, 0, 0.8808], ["O", "4b", 0.0799, 0.233, 0.886], ["O", "4b", 0.2434, 0.2459, 0.1705], ["O", "4b", 0.2523, 0.239, 0.6772], ["O", "4b", 0.4292, 0.2573, 0.3859]], "relaxed_in": "r²SCAN+U (U = 1 eV on V)", "starting_structure": "a calculated one from the Materials Project"}, "values": {"sites": {"Li1": {"Vzz_1e21_V_per_m2": -0.171, "asymmetry": 0.1, "isotope": "7Li", "quadrupole_coupling_size_MHz": 0.166, "highest_NQR_line_MHz": 0.083}, "Li2": {"Vzz_1e21_V_per_m2": -0.151, "asymmetry": 0.36, "isotope": "7Li", "quadrupole_coupling_size_MHz": 0.146, "highest_NQR_line_MHz": 0.074}, "Li3": {"Vzz_1e21_V_per_m2": 0.024, "asymmetry": 0.98, "isotope": "7Li", "quadrupole_coupling_size_MHz": 0.023, "highest_NQR_line_MHz": 0.013}, "Li4": {"Vzz_1e21_V_per_m2": -0.079, "asymmetry": 0.63, "isotope": "7Li", "quadrupole_coupling_size_MHz": 0.076, "highest_NQR_line_MHz": 0.041}, "Nb1": {"Vzz_1e21_V_per_m2": -5.63, "asymmetry": 0.77, "isotope": "93Nb", "quadrupole_coupling_size_MHz": 43.6, "highest_NQR_line_MHz": 6.9}, "Nb2": {"Vzz_1e21_V_per_m2": 1.56, "asymmetry": 0.3, "isotope": "93Nb", "quadrupole_coupling_size_MHz": 12.0, "highest_NQR_line_MHz": 1.99}, "V1": {"Vzz_1e21_V_per_m2": 0.88, "asymmetry": 0.84, "isotope": "51V", "quadrupole_coupling_size_MHz": 1.11, "highest_NQR_line_MHz": 0.22}, "V2": {"Vzz_1e21_V_per_m2": -6.48, "asymmetry": 0.71, "isotope": "51V", "quadrupole_coupling_size_MHz": 8.15, "highest_NQR_line_MHz": 1.65}, "Sb1": {"Vzz_1e21_V_per_m2": -18.3, "asymmetry": 0.49, "Vzz_axis": "at 54° to its shortest bond (to O)", "isotope": "121Sb", "quadrupole_coupling_size_MHz": 241, "highest_NQR_line_MHz": 69.2}, "Sb2": {"Vzz_1e21_V_per_m2": -14.1, "asymmetry": 0.42, "Vzz_axis": "at 51° to its shortest bond (to O)", "isotope": "121Sb", "quadrupole_coupling_size_MHz": 186, "highest_NQR_line_MHz": 53.9}, "O1": {"Vzz_1e21_V_per_m2": -0.83, "asymmetry": 0.4, "isotope": "17O", "quadrupole_coupling_size_MHz": 0.515, "highest_NQR_line_MHz": 0.15}, "O2": {"Vzz_1e21_V_per_m2": -2.0, "asymmetry": 0.61, "isotope": "17O", "quadrupole_coupling_size_MHz": 1.24, "highest_NQR_line_MHz": 0.349}, "O3": {"Vzz_1e21_V_per_m2": 5.18, "asymmetry": 0.59, "isotope": "17O", "quadrupole_coupling_size_MHz": 3.21, "highest_NQR_line_MHz": 0.908}, "O4": {"Vzz_1e21_V_per_m2": -2.77, "asymmetry": 0.29, "isotope": "17O", "quadrupole_coupling_size_MHz": 1.71, "highest_NQR_line_MHz": 0.506}, "O5": {"Vzz_1e21_V_per_m2": 2.93, "asymmetry": 0.84, "isotope": "17O", "quadrupole_coupling_size_MHz": 1.81, "highest_NQR_line_MHz": 0.492}, "O6": {"Vzz_1e21_V_per_m2": -1.96, "asymmetry": 0.55, "isotope": "17O", "quadrupole_coupling_size_MHz": 1.22, "highest_NQR_line_MHz": 0.346}, "O7": {"Vzz_1e21_V_per_m2": -1.54, "asymmetry": 0.99, "isotope": "17O", "quadrupole_coupling_size_MHz": 0.952, "highest_NQR_line_MHz": 0.252}, "O8": {"Vzz_1e21_V_per_m2": 5.42, "asymmetry": 0.31, "isotope": "17O", "quadrupole_coupling_size_MHz": 3.36, "highest_NQR_line_MHz": 0.989}, "O9": {"Vzz_1e21_V_per_m2": 5.6, "asymmetry": 0.49, "isotope": "17O", "quadrupole_coupling_size_MHz": 3.47, "highest_NQR_line_MHz": 0.997}, "O10": {"Vzz_1e21_V_per_m2": -3.33, "asymmetry": 0.64, "isotope": "17O", "quadrupole_coupling_size_MHz": 2.06, "highest_NQR_line_MHz": 0.579}, "O11": {"Vzz_1e21_V_per_m2": -2.88, "asymmetry": 0.45, "isotope": "17O", "quadrupole_coupling_size_MHz": 1.78, "highest_NQR_line_MHz": 0.515}, "O12": {"Vzz_1e21_V_per_m2": 6.04, "asymmetry": 0.4, "isotope": "17O", "quadrupole_coupling_size_MHz": 3.74, "highest_NQR_line_MHz": 1.09}}}, "ground_state": {"method": "r²SCAN+U", "program": "dft", "energy_above_hull_meV_per_atom": 134, "magnetic_order": "ferrimagnetic", "kind_of_order_is_decided_in_this_method": false}, "notes_on_the_results": {"notes": ["By Löwdin's projections, Sb1's p orbital along the axis of Vzz holds 0.67 electrons, and the two across it 0.53 each on average; Sb2's p orbital along the axis of Vzz holds 0.66 electrons, and the two across it 0.53 each on average. These counts move charge from anions to cations, so they compare only between sites with like neighbours, and to about 0.03 electron. So small an imbalance says little about the gradient.", "Where the asymmetry is near 1, Vzz's sign and axis say little.", "The remaining notes are on the crystal's structure and ground state.", "Started from a learned potential's guess instead, DFT relaxes the crystal into another form, with space group Cm and 12.16 Å³ per atom, which is 9 meV per atom lower, and which the energy above the hull doesn't count.", "The magnetic order is undecided, since most of the net moment is that of V spins, alone or in chains or layers, on which the other spins' couplings largely cancel, and no order was obtained that differs only in that these alternate.", "The electrons with a U may settle in several states, and this is the lowest that a search found in this cell."]}, "run_times": {"this_property": ["r²SCAN+U single point with electric field gradients (28 atoms, 108 k-points, spin-polarised): 2.1 min on 16 vCPUs (AMD EPYC).", "r²SCAN+U single point (28 atoms, 108 k-points, spin-polarised): 84 s on 16 vCPUs (AMD EPYC).", "Together these used 57 vCPU-minutes."]}}